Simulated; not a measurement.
{"formula": "KHg6", "space_group": "Pnma", "property": "orbital make-up of the electronic states", "method": {"name": "r²SCAN, with Löwdin's projections of the states", "program": "our DFT code", "known_error": "In our tests on 61 crystals, our DFT code and VASP agreed within 0.05 eV on a centre and 1 point on a share nine times in ten, but another choice of orbitals often changes a share by 10 to 60% of itself, and typically moves a centre by 0.1 eV, or by 0.3 for an early metal's d and 0.7 for a metal's p."}, "notes": ["Our DFT code projects the states on free atoms' orbitals, made orthogonal by Löwdin's method, and our own script averages over energy, so counts and shares are approximate.", "A shell's centre is the mean energy of the middle 80% of its filled states, over all its element's atoms, and its marks are the means around their 10% and 90% points. Its count includes its share of the bonds, so a formally empty shell has one too.", "Energies are from the Fermi level, and states are counted down to −17 eV. A shell may have gaps between its marks, so its centre is a mean and needn't be a level. Weight in a distant band can pull a mark far out, and the centre too.", "Densities of states are of both spins, and are converged to about 5%, except beside narrow peaks and in dips. Those at the Fermi level are averaged over about 0.1 eV, so beside a steep edge they take in its tail.", "The empty d shell of K isn't projected on, though those of Ca, Sr and Ba are. So the other atoms' figures take in part of that weight, and can read up to about a fifth higher than they would beside one of those three.", "These states are calculated without spin–orbit coupling, which would split Hg 5d."], "caution": "Some of these results are doubtful; see the notes after them.", "values": {"filled_shells": {"K 3p": {"electrons_per_atom": 6.0, "centre_eV": -15.34, "lower_mark_eV": -15.4, "upper_mark_eV": -15.3}, "Hg 5d": {"electrons_per_atom": 10.0, "centre_eV": -7.31, "lower_mark_eV": -8.0, "upper_mark_eV": -6.6}}, "states_at_the_fermi_level_per_eV_per_atom": 0.28, "mean_states_per_eV_per_atom_in_ranges_from_the_fermi_level": {"−1.5 to 0 eV": 0.24, "−0.3 to 0 eV": 0.29, "0 to 0.3 eV": 0.33, "0 to 1.5 eV": 0.39}, "shares_at_the_fermi_level_percent": {"Hg 5d": 1, "the rest": 99}, "states_at_the_fermi_level_per_eV_per_atom_of_its_element": {"Hg 5d": 0.004}}, "structure": {"cell": {"a": 13.824, "b": 5.455, "c": 10.646}, "sites": [["K", "4c", 0.1834, 0.25, 0.1236], ["Hg", "4c", 0.1619, 0.25, 0.4828], ["Hg", "4c", 0.1868, 0.25, 0.7581], ["Hg", "4c", 0.3666, 0.25, 0.3835], ["Hg", "4c", 0.398, 0.25, 0.8526], ["Hg", "4c", 0.4593, 0.25, 0.1275], ["Hg", "4c", 0.4936, 0.25, 0.6048]], "relaxed_in": "r²SCAN", "starting_structure": "a calculated one from the Materials Project"}, "ground_state": {"method": "r²SCAN", "program": "our DFT code", "energy_above_hull_meV_per_atom": 0, "magnetic_order": "none"}, "notes_on_the_results": {"notes": ["Within 1.5 eV of the Fermi level the density of states, per eV and atom and averaged over about 0.1 eV, is highest (0.45) at +0.70 eV. Within 1.5 eV of the Fermi level it is lowest (0.19) at −0.90 eV.", "The rest of the states lies in shells that aren't named, such as most elements' outer s, or in no orbital, as between the atoms. At the Fermi level it is so large that the named shells are a poor description. Most metals' empty p shells aren't projected on, so their neighbours' counts and shares take in part of that weight."]}, "run_times": {"this_property": ["Our DFT code, r²SCAN single point with density of states (28 atoms, 84 k-points, 420-point k-mesh for the density of states): 4.2 min on 16 vCPUs (Intel Xeon)."]}}